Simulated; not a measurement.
{"formula": "CsCdHSe2", "space_group": "Cmme", "property": "Bader charges", "method": {"name": "r²SCAN+rVV10, with Bader's analysis of the density", "program": "our DFT code", "known_error": "In our tests on over 100 crystals, our DFT code's and VASP's mean charges of an element differed by 0.01 e in the median, and by about 0.3 e at most, in perchlorates, where our DFT code's match a calculation with all the electrons."}, "notes": ["A Bader charge is not an oxidation state: in a salt it's usually smaller, and in an alloy it also counts how the atoms share the space.", "Our own script averages the atoms' charges, and gives any maximum of the density on a bond between two like atoms of a non-metal or metalloid to those atoms.", "The remaining notes are on the crystal's structure and ground state.", "The gap in r²SCAN+rVV10 is typically 20 to 30% too narrow, by our tests."], "structure": {"cell": {"a": 6.69, "b": 14.065, "c": 5.688}, "sites": [["Cs", "4g", 0, 0.25, 0.2335], ["Cd", "4a", 0.25, 0, 0], ["H", "4d", 0, 0, 0.5], ["Se", "8m", 0, 0.0931, 0.7171]], "relaxed_in": "r²SCAN+rVV10", "starting_structure": "a calculated one from the Alexandria database"}, "values": {"mean_charges_e": {"Cs": 0.79, "Cd": 0.73, "H": 0.14, "Se": -0.83}, "mean_basin_volumes_Å3": {"Cs": 37.6, "Cd": 20.9, "H": 4.9, "Se": 35.2}}, "ground_state": {"method": "r²SCAN+rVV10", "program": "our DFT code", "energy_above_hull_meV_per_atom": 57, "magnetic_order": "none"}, "run_times": {"this_property": ["Our DFT code, r²SCAN+rVV10 single point with Bader charges (10 atoms, 160 k-points): 40 s on 4 vCPUs (Intel Xeon)."]}}